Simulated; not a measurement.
{"formula": "Mn3In2Br8", "space_group": "C2/m", "property": "altermagnetism and spin splitting", "method": {"name": "r²SCAN+U+rVV10 (U = 1.7 eV on Mn)", "program": "dft", "known_error": "Its classing of a given order agreed with a second analysis for all 137 antiferromagnets in our tests, so it is as sure as the calculated order and structure."}, "notes": ["The remaining notes are on the crystal's structure and ground state.", "In our tests on five chlorides and bromides, the gap in r²SCAN with a U was up to 1.5 eV too narrow.", "r²SCAN+U+rVV10 can choose the wrong magnetic order, or give one to a crystal that really has none."], "values": {"is_altermagnet": false, "largest_spin_moment_within_a_sphere_μB": 4.54}, "structure": {"cell": {"a": 15.837, "b": 7.842, "c": 6.859, "beta": 106.95}, "sites": [["Mn", "2a", 0, 0, 0], ["Mn", "4h", 0, 0.2591, 0.5], ["In", "4i", 0.2641, 0, 0.8361], ["Br", "4i", 0.0996, 0, 0.3981], ["Br", "4i", 0.3918, 0, 0.5569], ["Br", "8j", 0.0967, 0.24, 0.8924]], "relaxed_in": "r²SCAN+U+rVV10 (U = 1.7 eV on Mn)", "starting_structure": "a calculated one from the Alexandria database"}, "ground_state": {"method": "r²SCAN+U+rVV10", "program": "dft", "energy_above_hull_meV_per_atom": 48, "magnetic_order": "antiferromagnetic"}, "notes_on_the_results": {"notes": ["In the calculated order, spins are opposed in all of the Mn2–Mn2 pairs at 3.78 Å and in none of the Mn1–Mn2 pairs at 3.99 Å. An element's sites are numbered as they come in the structure. The real crystal's pattern can be another.", "It isn't an altermagnet, since a translation takes one spin's atoms to the other's, which makes the two spins' bands the same at every k-point. None of the orders that were searched is one."]}}